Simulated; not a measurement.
{"formula": "Cd4Be3Si3O12S", "space_group": "P-43n", "property": "relaxed structure and formation energy", "method": {"name": "r²SCAN", "program": "dft", "known_error": "On oxides and halides in our tests, it missed measured formation enthalpies by 0.07 eV per atom and volumes by 1% on average. Its competing phases and elements may have used any of our builds. Put on one zero, their energies agreed within 0.13 meV per atom in nine of ten, but about one magnetic run in fifty ended in another state."}, "notes": ["A learned potential took the relaxation's first steps, and DFT finished it. No distortion of lower symmetry was looked for, except any that an order of spins or orbitals brings, so the crystal may be unstable against one.", "The hull is built from a list of measured and predicted phases of these elements, in the same method. Most of those were relaxed by a learned potential and then loosely by DFT, which in a few left the potential's cell as it was.", "Our list of phases has no other structure of this formula, so none was compared.", "The gap in r²SCAN is typically 20 to 30% too narrow, by our tests."], "structure": {"cell": {"a": 8.466}, "sites": [["Cd", "8e", 0.171, 0.171, 0.171], ["Be", "6c", 0.25, 0.5, 0], ["Si", "6d", 0.25, 0, 0.5], ["O", "24i", 0.0713, 0.356, 0.6441], ["S", "2a", 0, 0, 0]], "relaxed_in": "r²SCAN", "before_relaxation": {"source": "a calculated one from the Materials Project", "space_group": "P-43n", "cell": {"a": 8.56}, "sites": [["Cd", "8e", 0.1706, 0.1706, 0.1706], ["Be", "6c", 0.25, 0.5, 0], ["Si", "6d", 0.25, 0, 0.5], ["O", "24i", 0.0708, 0.356, 0.6438], ["S", "2a", 0, 0, 0]]}}, "values": {"formation_energy_eV_per_atom": -2.42, "energy_above_hull_meV_per_atom": 0, "cohesive_energy_eV_per_atom": 5.32, "band_gap_eV": 3.57, "gap_is_direct": false, "least_direct_gap_eV": 3.6, "density_g_per_cm3": 4.3, "volume_Å3_per_atom": 13.19, "magnetic_order": "none", "dimensions_of_bonding": 3, "is_polar": false, "nearest_neighbours_Å": {"Be–O": 1.63, "Si–O": 1.63, "Cd–O": 2.21, "Cd–S": 2.51}, "neighbours": {"Cd": "3 O at 2.21 Å and 1 S at 2.51 Å [CdO₃S tetrahedron, angles 101 to 117°]", "Be": "4 O at 1.63 Å [BeO₄ tetrahedron]", "Si": "4 O at 1.63 Å [SiO₄ tetrahedron]", "O": "1 Si at 1.63 Å, 1 Be at 1.63 Å and 1 Cd at 2.21 Å", "S": "4 Cd at 2.51 Å"}, "shortest_distances_of_other_pairs_Å": {"Be–Si": 2.99, "Cd–Be": 3.21, "Cd–Si": 3.21}, "lowest_mixture_of_other_formulas": [{"formula": "Be2SiO4", "space_group": "R-3", "share_of_atoms": 0.457, "formation_energy_eV_per_atom": -3.012, "structure_is_from": "the Materials Project"}, {"formula": "Cd2SiO4", "space_group": "Fddd", "share_of_atoms": 0.457, "formation_energy_eV_per_atom": -2.073, "structure_is_from": "the Materials Project"}, {"formula": "CdS", "space_group": "P6_3mc", "share_of_atoms": 0.087, "formation_energy_eV_per_atom": -0.81, "structure_is_from": "the Materials Project"}], "energy_above_that_mixture_meV_per_atom": -29}, "notes_on_the_results": {"notes": ["Through its 3 O and 1 S, Cd shares corners with 3 Cd (Cd–S–Cd 109°), 3 Be and 3 Si. Through its 4 O, Be shares corners with 4 Cd and 4 Si. Through its 4 O, Si shares corners with 4 Cd and 4 Be.", "The formation energy is relative to hcp Cd, hcp Be, diamond Si, O₂ molecules and orthorhombic S₈.", "The relaxed crystal is itself among the listed phases, one from the Materials Project, and the Materials Project or the COD lists a sample in its space group.", "No moments survive from a start with parallel spins.", "The band gap is indirect, from M to Γ. The least direct gap lies at Γ."]}, "run_times": {"relaxation_and_ground_state": ["The learned potential PET-MAD, first guess at the structure, which DFT may not use (46 atoms): 13 s on 4 vCPUs (AMD EPYC).", "r²SCAN single point, 2 runs (46 atoms): 15 s (3×3×3 k-mesh, spin-polarised) and 16 s (5×5×5 k-mesh) on 16 vCPUs (AMD EPYC).", "r²SCAN relaxation (46 atoms, 3×3×3 k-mesh, 4 steps): 12 s on 16 vCPUs (AMD EPYC).", "r²SCAN single point with band energies, 2 runs (46 atoms, 3×3×3 k-mesh): 19 s (bands at 20 k-points) and 20 s (bands at 26 k-points) on 16 vCPUs (AMD EPYC).", "Together these used 23 vCPU-minutes."]}}